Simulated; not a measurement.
{"formula": "Sc5Mg2Pt2In", "space_group": "P4/mbm", "property": "relaxed structure and formation energy", "method": {"name": "r²SCAN", "program": "dft", "known_error": "On alloys and other crystals with few anions or none in our tests, it missed measured formation enthalpies by 0.05 eV per atom and volumes by 1.5% on average. Its competing phases and elements may have used any of our builds. Put on one zero, their energies agreed within 0.13 meV per atom in nine of ten, but about one magnetic run in fifty ended in another state."}, "notes": ["A learned potential took the relaxation's first steps, and DFT finished it. No distortion of lower symmetry was looked for, except any that an order of spins or orbitals brings, so the crystal may be unstable against one.", "The values with spin–orbit coupling rest on a further run, with no atom moved. All the others leave it out.", "The hull is built from a list of measured and predicted phases of these elements, in the same method. Most of those were relaxed by a learned potential and then loosely by DFT, which in a few left the potential's cell as it was.", "In our tests the cohesive energies of 22 transition metals missed by 0.4 eV per atom on average, and a compound carries its elements' errors in proportion.", "The states at the Fermi level are averaged over about 0.1 eV.", "A label such as Sc1 counts that element's sites, in the structure's order.", "The formation energy is relative to hcp Sc (ferromagnetic in r²SCAN, unlike the real metal; the moments lower that metal by about 40 meV per Sc atom), hcp Mg, fcc Pt and tetragonal In.", "Our list of phases has no other structure of this formula, so none was compared."], "structure": {"cell": {"a": 11.409, "c": 3.458}, "sites": [["Sc", "2c", 0, 0.5, 0.5], ["Sc", "8j", 0.0699, 0.2065, 0.5], ["Mg", "4g", 0.1742, 0.6742, 0], ["Pt", "4g", 0.3717, 0.8717, 0], ["In", "2a", 0, 0, 0]], "relaxed_in": "r²SCAN", "before_relaxation": {"source": "a calculated one from the Alexandria database", "space_group": "P4/mbm", "cell": {"a": 11.383, "c": 3.491}, "sites": [["Sc", "2c", 0, 0.5, 0.5], ["Sc", "8j", 0.0701, 0.2053, 0.5], ["Mg", "4g", 0.1745, 0.6745, 0], ["Pt", "4g", 0.371, 0.871, 0], ["In", "2a", 0, 0, 0]]}}, "values": {"formation_energy_eV_per_atom": -0.684, "energy_above_hull_meV_per_atom": 65, "cohesive_energy_eV_per_atom": 4.42, "band_gap_eV": 0.0, "states_at_fermi_level_per_eV_per_atom": 0.73, "unenhanced_sommerfeld_coefficient_mJ_per_K2_per_mol_of_atoms": 1.72, "density_g_per_cm3": 5.74, "volume_Å3_per_atom": 22.51, "magnetic_order": "none", "formation_energy_with_spin_orbit_eV_per_atom": -0.682, "band_gap_with_spin_orbit_eV": 0.0, "states_at_fermi_level_with_spin_orbit_per_eV_per_atom": 0.71, "dimensions_of_bonding": 3, "is_polar": false, "nearest_neighbours_Å": {"Sc–Pt": 2.64, "Sc–In": 3.03, "Mg–Pt": 3.19}, "neighbours": {"Sc1": "4 Pt at 2.70 Å, 4 Mg at 3.30 Å and 6 Sc (4 at 3.44 and 2 at 3.46 Å)", "Sc2": "2 Pt at 2.64 Å (82° apart), 2 In at 3.03 Å, 4 Mg (2 at 3.41 and 2 at 3.55 Å) and 6 Sc at 3.44 to 3.61 Å", "Mg": "3 Pt (1 at 3.19 and 2 at 3.49 Å), 10 Sc (2 at 3.30, 4 at 3.41 and 4 at 3.55 Å) and 2 Mg at 3.46 Å", "Pt": "6 Sc (4 at 2.64 and 2 at 2.70 Å), 3 Mg (1 at 3.19 and 2 at 3.49 Å) and 2 Pt at 3.46 Å", "In": "8 Sc at 3.03 Å and 2 In at 3.46 Å"}, "lowest_mixture_of_other_formulas": [{"formula": "Sc2Pt", "space_group": "Pnma", "share_of_atoms": 0.6, "formation_energy_eV_per_atom": -1.047, "structure_is_from": "the Materials Project"}, {"formula": "ScMg2In", "space_group": "P4/mmm", "share_of_atoms": 0.4, "formation_energy_eV_per_atom": -0.302, "structure_is_from": "Alexandria"}], "energy_above_that_mixture_meV_per_atom": 65}, "notes_on_the_results": {"notes": ["No lower state came from starting with parallel or opposed spins."]}, "run_times": {"relaxation_and_ground_state": ["The learned potential PET-MAD, first guess at the structure, which DFT may not use (20 atoms): 15 s on 4 vCPUs (Intel Xeon).", "r²SCAN single point, 2 runs (20 atoms): 24 s (90 k-points, light settings) and 62 s (20 k-points, spin-polarised) on 4 vCPUs (Intel Xeon).", "r²SCAN single point, 9 runs: from 12 s (20 atoms, 90 k-points, spin-polarised, light settings) to 89 s (40 atoms, 45 k-points, spin-polarised, light settings) on 16 vCPUs, summing to 4.9 min.", "r²SCAN relaxation (20 atoms, 108 k-points, 5 steps): 30 s on 16 vCPUs (Intel Xeon).", "r²SCAN single point with band energies (20 atoms, 108 k-points, bands at 74 k-points): 23 s on 16 vCPUs (Intel Xeon).", "r²SCAN single point with density of states (20 atoms, 81 k-points, 648-point k-mesh for the density of states): 33 s on 16 vCPUs (Intel Xeon).", "r²SCAN+SOC single point with density of states (20 atoms, 81 k-points, 648-point k-mesh for the density of states): 73 s on 16 vCPUs (Intel Xeon).", "Together these used 2.1 vCPU-hours."]}}